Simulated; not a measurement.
{"series": "Cl in place of N at the grain boundaries of TaN (WC type)", "what_changes": "the boundary", "about": "These values are gathered from the members' own records, and the series may have further members that aren't given here. A pair of members is compared in the methods that have both. The methods disagree on it if two put it in opposite orders, each by more than any stated margin, and it's otherwise too close to tell if one is within that margin. Signs are counted likewise. A percentage is null where the mean size is within the margin. Agreement between methods doesn't show that they're right.", "quantities": [{"quantity": "segregation energy, in eV: the guest's lowest form at the boundary less its lowest in the bulk, so negative where it's bound", "methods_and_checks": ["r²SCAN relaxations, from a learned potential's search, with the other methods as single points on those structures, scaled to their own lattices. They're at 0 K, with one guest in a small periodic cell. A guest is kept to its named sort of site, in the bulk too, though it may prefer another. In our tests on 6 cases in conducting compounds, twice the area moved the lowest segregation energy by 0.03 eV on average (3% of the mean size, and at most 0.05 eV), and the change in the work of separation by 0.02 eV on average (2% of the mean size, and at most 0.03 eV). Harder searches on other potentials found a form over 0.05 eV lower, in the bulk or at the boundary, in 1 of 20 random cases, and on the faces in 1 of 20. The wider cells were of NiAl, RuAl and TiN, the searches were in those, ZrN and TaN, and neither had a silicide or an antisite. The perfect crystal's energy, from which a segregation energy counts, is corrected to a cell of 432 sites, by r²SCAN's change there, in every method. Too few measurements could be compared to pass or fail our segregation energies in conducting compounds. Against the only one, a loosely measured free energy in NiAl, r²SCAN bound the guest too strongly, by 438% of the measured size."], "members": [{"member": "(10-12) twin boundary", "r²SCAN": -2.67, "PBEsol": -2.36, "RPBE": -2.39}, {"member": "(11-21) twin boundary", "r²SCAN": -1.51, "PBEsol": -1.48, "RPBE": -1.47}], "agreement": {"margin": 0.05, "all methods": {"on_each_member's_sign": {"agree": 2, "disagree": 0}, "on_each_pair's_order": {"agree": 1, "disagree": 0}}, "PBEsol against r²SCAN": {"on_each_member's_sign": {"agree": 2, "disagree": 0}, "on_each_pair's_order": {"agree": 1, "disagree": 0}, "mean_difference": 0.17, "mean_absolute_difference_as_percent_of_the_mean_size": 8.1, "mean_absolute_difference_in_changes_between_members_as_percent_of_their_mean_size": 24.1}, "RPBE against r²SCAN": {"on_each_member's_sign": {"agree": 2, "disagree": 0}, "on_each_pair's_order": {"agree": 1, "disagree": 0}, "mean_difference": 0.16, "mean_absolute_difference_as_percent_of_the_mean_size": 7.7, "mean_absolute_difference_in_changes_between_members_as_percent_of_their_mean_size": 20.7}}}, {"quantity": "change in the ideal work of separation, in eV for each guest, when the boundary is parted into two free faces, with the guest in its lowest form on or just under either face", "methods_and_checks": ["r²SCAN relaxations, from a learned potential's search, with the other methods as single points on those structures, scaled to their own lattices. They're at 0 K, with one guest in a small periodic cell. A guest is kept to its named sort of site, in the bulk too, though it may prefer another. In our tests on 6 cases in conducting compounds, twice the area moved the lowest segregation energy by 0.03 eV on average (3% of the mean size, and at most 0.05 eV), and the change in the work of separation by 0.02 eV on average (2% of the mean size, and at most 0.03 eV). Harder searches on other potentials found a form over 0.05 eV lower, in the bulk or at the boundary, in 1 of 20 random cases, and on the faces in 1 of 20. The wider cells were of NiAl, RuAl and TiN, the searches were in those, ZrN and TaN, and neither had a silicide or an antisite. Too few measurements could be compared to pass or fail our changes to cohesion in conducting compounds. r²SCAN had the right sign for 0 of 2 guests that mechanical tests find to strengthen NiAl's boundaries, or for 2 of 2 with the guest left where the cut finds it. No other compound was checked."], "members": [{"member": "(10-12) twin boundary", "note": "In r²SCAN, PBEsol and RPBE, on the faces, the cell without the guest is magnetic, and the guest can change its moments.", "r²SCAN": -4.22, "PBEsol": -4.09, "RPBE": -4.2}, {"member": "(11-21) twin boundary", "note": "In r²SCAN, on the faces, the cell without the guest is magnetic, which may be an artefact. ", "r²SCAN": -5.24, "PBEsol": -4.77, "RPBE": -4.89}], "agreement": {"margin": 0.05, "all methods": {"on_each_member's_sign": {"agree": 2, "disagree": 0}, "on_each_pair's_order": {"agree": 1, "disagree": 0}}, "PBEsol against r²SCAN": {"on_each_member's_sign": {"agree": 2, "disagree": 0}, "on_each_pair's_order": {"agree": 1, "disagree": 0}, "mean_difference": 0.3, "mean_absolute_difference_as_percent_of_the_mean_size": 6.3, "mean_absolute_difference_in_changes_between_members_as_percent_of_their_mean_size": 33.3}, "RPBE against r²SCAN": {"on_each_member's_sign": {"agree": 2, "disagree": 0}, "on_each_pair's_order": {"agree": 1, "disagree": 0}, "mean_difference": 0.185, "mean_absolute_difference_as_percent_of_the_mean_size": 3.9, "mean_absolute_difference_in_changes_between_members_as_percent_of_their_mean_size": 32.4}}}]}